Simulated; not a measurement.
{"property": "binding of a point defect to a dislocation", "host": "GaAs", "host_structure": "zinc-blende", "dislocation": "perfect screw dislocation", "burgers_vector": "1/2⟨110⟩, 4.01 Å long", "line": "⟨110⟩", "form": "glide set, reconstructed with a double period, which in r²SCAN lies 0.04 eV/Å above the lowest form found", "defect": "interstitial Cu", "series": ["Interstitials at the perfect screw dislocation (glide set) in GaAs, by defect", "Interstitial Cu at the dislocations of GaAs, by dislocation"], "definition": "The defect's energy in the perfect crystal less that at its best place found at the core, each over the same cell without it, so that a positive value means attraction. The defect is defined by the atoms added and removed, and may take any shape. The main value has the Fermi level at the middle of each method's own gap, and on each side the charge that HSE06 makes stable there, among those found. The cores' own bands keep their filling.", "cell": "A periodic cell of 576 atoms, 16.0 Å long along the line, has two straight dislocations of opposite sign. Each lies 20 Å from the nearest other, and the cell was strained to cancel its mean stress, except along the line. They were begun undissociated, and the cell is too small for widely split partials. One dislocation takes the defect.", "method": "Plane-wave PAW DFT in our DFT code, at 0 K, with no vibrations or spin–orbit coupling. Every run has a cutoff of 330 eV (the middle of its fade, and below the program's default for many elements), with our DFT code's larger frozen core for As, and Gaussian smearing of 0.01 eV. r²SCAN relaxed the structures, at its own lattice. The values in HSE06 and a dielectric-dependent r²SCAN hybrid (8.6% exact exchange, which is 1/ε∞ in r²SCAN) are single points on those. Each supercell's energy follows our DFT code's search for lower electronic states, magnetic ones included. The reference is a perfect supercell of 576 atoms with the same length along the line. Forces are under 0.02 eV/Å, at the k-point (¼, ¼, ¼). Charged cells have Kumagai and Oba's correction, with r²SCAN's static permittivity (a mean of 13.7), and the two cells are aligned by the potential at the atoms farthest from the cores. A charge counts only where our own test finds its carriers bound to the defect, and not spread through the cell or along a core. A carrier that only a hybrid's own relaxation would trap is missed.", "search": "At the core the learned potential PET-MAD made 96 relaxations, from unlike hollows and other places and from random leaps. At each charge of the main search another learned potential relaxed 76 starts. In 168 more in all, the interstitial had changed places with a near atom. DFT relaxed 25 structures: the lowest of those, and at other charges its own lowest and some with a bond opened. The perfect crystal was searched likewise, with 15 in DFT.", "known_errors": "This kind of calculation missed its small check against measurements. In Si, r²SCAN binds neutral O 44% and neutral B 90% more strongly than measured, and neutral Au 53% more weakly, though measurements average over sites. A weaker check of sites, mostly against images of nitride alloys, passed with 9 of 10: in eight cases in GaN, AlN and diamond (four from one experiment) r²SCAN puts the solute on the observed side of the core, as its size alone would, and in GaN it picks the dislocation that gathers more Al, but not the one that gathers more Mg. Binding energies in other hosts, and the charge levels, are unchecked. In 15 repeats, a cell with 1.8 times the atoms changed r²SCAN's binding by 0.025 eV (3%) on average, and by up to 0.08 eV (20%) for a charged dopant in GaAs. In 5, a longer line changed it by 0.016 eV (1%) on average. In 29 random cases, two searches from different seeds, one twice as wide and neither with exchanges of atoms, gave main values within 0.05 eV in 25. For a vacancy and an interstitial in SiC they differed by 0.6 and 0.7 eV (19 and 66%). In 6 cases the energy at some charge differed by over 0.1 eV, so the other charges and the levels are less sure. On 67 bindings in 14 semiconductors, r²SCAN in VASP differed by 0.024 eV (2%) on average, and at most by 0.18 eV (43%), for Cu in InP. That leaves out five in which VASP ended in another spin state, and those in which it gave no value. In 58 tests of r²SCAN, PBEsol and RPBE on small cells, these settings gave forces within 0.5% of those at 600 eV with the default cores.", "doubts": ["Some of these results are doubtful; see the notes after them."], "charge": {"at_the_core": 1, "in_the_perfect_crystal": 1}, "binding_energy_eV": {"r²SCAN": 0.96, "HSE06": 0.84, "dielectric-dependent r²SCAN hybrid": 1.0}, "agreement": "All find attraction. They span 0.16 eV, or 17% of their mean size.", "by_charge": {"+3": {"r²SCAN at the core": "leaves holes in a band", "r²SCAN in the perfect crystal": "leaves holes in a band"}, "+1": {"r²SCAN at the core": "2 As + 2 Ga at 2.27–2.55 Å, 0.0 μB", "r²SCAN in the perfect crystal": "4 As + 6 Ga at 2.50–2.89 Å, 0.0 μB", "binding_eV": {"r²SCAN": 0.96, "HSE06": 0.84}}, "0": {"r²SCAN at the core": "3 As at 2.34–2.47 Å, 1.0 μB", "r²SCAN in the perfect crystal": "4 Ga + 3 As at 2.46–2.85 Å, 1.0 μB, and metastable, as freeing carriers to a band gains 0.54 eV"}, "−1": {"r²SCAN at the core": "2 As + 2 Ga at 2.28–2.81 Å, 0.0 μB", "r²SCAN in the perfect crystal": "4 As + 1 Ga at 2.28–2.52 Å, 0.0 μB, and metastable, as freeing carriers to a band gains 0.47 eV"}, "−2": {"r²SCAN at the core": "changes the other dislocation's bonds, probably by passing carriers to it", "r²SCAN in the perfect crystal": "not calculated"}, "−3": {"r²SCAN at the core": "leaves electrons in a band", "r²SCAN in the perfect crystal": "leaves electrons in a band"}}, "charge_levels": {"about": "Transitions between the charges that count, in eV above the perfect crystal's valence edge, so with no shallow, hydrogen-like ones. HSE06 has only the charges that r²SCAN makes stable, or nearly so, in or near its gap, at the core or in the crystal. The core's are given only within the window in which the clean core stays neutral, as judged by the clean array's bands and by opening a bond to trap two carriers. Here it's narrowed by a deeper trap, which separate runs found by relaxing a guest's charged form without the guest.", "r²SCAN": {"crystal's_gap": 0.96, "in_the_perfect_crystal": "none found", "window": [0.14, 0.79], "at_the_core": {"+1/0": 0.49, "0/−1": 0.56}, "binding_eV_with_the_Fermi_level_at_the_window's_ends": [0.96, 1.5]}, "HSE06": {"crystal's_gap": 1.36, "in_the_perfect_crystal": "none found", "window": [0.17, 1.1], "at_the_core": {"+1/−1": 0.72}, "binding_eV_with_the_Fermi_level_at_the_window's_ends": [0.84, 1.6]}}, "by_place": {"about": "r²SCAN's binding at each unlike place that it relaxed, with the charge +1 there and in the perfect crystal.", "columns": ["x from the core's middle (Å)", "y", "the clean site's volume (% over the crystal's)", "nearest atoms", "binding (eV)"], "rows": [[0.7, -0.2, 3.6, "2 As + 2 Ga at 2.27–2.55 Å", 0.96], [-0.9, 0.2, 5.4, "3 As at 2.35–2.50 Å", 0.74], [0.5, 1.8, 3.7, "3 Ga + 2 As at 2.43–2.68 Å", 0.55]]}, "structures_in_r²SCAN": {"about": "Of the main states. Atoms are given in Å from the guest, with z along the line, and at the core y normal to {111}. The crystal's nearest neighbours are 2.45 Å apart. An interstitial's clean site is the six nearest atoms of the clean cell. A Löwdin charge depends on its basis, and suits only a comparison of the two places.", "clean_core": {"period_ang": 8.02, "in_8.02_ang_of_line": {"rings_of_3_4_5_or_7_atoms": {"5": 4, "7": 8}, "atoms_without_their_four_usual_neighbours": {"As bonded to 1 As and 3 Ga": 2, "Ga bonded to 3 As and 1 Ga": 2}}, "shortest_and_longest_bonds_ang": {"Ga–As": [2.39, 2.62], "As–As": [2.59, 2.59], "Ga–Ga": [2.61, 2.61]}, "least_and_greatest_bond_angle_deg": [91, 127]}, "at_the_core": {"ang_from_the_core's_middle": 0.7, "clean_site's_Voronoi_volume_percent_over_the_crystal's": 3.6, "electron's_potential_energy_at_the_clean_site_over_the_far_atoms'_eV": -0.13, "nearest_atoms": "2 As + 2 Ga at 2.27–2.55 Å", "host_atoms_that_moved_over_0.3_bonds": 3, "Lowdin_charge_e": 0.71, "moment_added_to_the_cell_muB": 0.0, "charge_correction_eV": 0.05, "atoms": ["Cu 0.00 0.00 0.00", "As -0.07 -0.14 2.27", "As 0.01 -0.10 -2.33", "Ga -1.84 1.05 -1.35", "Ga 2.14 0.79 -1.14", "Ga -0.17 -2.53 -1.92", "Ga -0.15 -2.55 2.18", "As 3.27 -0.09 0.88", "As 1.00 -3.33 0.17", "Ga 2.09 0.73 2.97", "As 1.95 3.16 -0.37", "Ga -1.78 0.97 3.52", "As -3.95 0.00 -0.95", "As -1.61 3.41 -1.68", "Ga 3.31 -2.53 0.54", "As -1.62 3.25 2.39", "As -2.48 -3.26 1.63"]}, "in_the_perfect_crystal": {"nearest_atoms": "4 As + 6 Ga at 2.50–2.89 Å", "host_atoms_that_moved_over_0.3_bonds": 0, "Lowdin_charge_e": 0.84, "moment_added_to_the_cell_muB": 0.0, "charge_correction_eV": 0.05, "atoms": ["Cu 0.00 0.00 0.00", "As 2.36 0.82 0.00", "As -1.18 0.82 -2.04", "As -1.18 0.82 2.05", "As 0.00 -2.51 0.00", "Ga 1.17 1.65 -2.04", "Ga 1.17 1.65 2.04", "Ga -2.36 1.65 0.00", "Ga 2.35 -1.67 0.00", "Ga -1.18 -1.67 -2.04", "Ga -1.18 -1.67 2.04"]}}, "notes_on_the_results": {"doubts": ["Atoms over two bonds from the defect moved by up to 0.9 Å, so the core has shifted or been rebuilt, and the value holds for one defect in each 16 Å of line."]}, "run_times": ["r²SCAN relaxation of the host alone in the dipole's cell, with a search for lower electronic states, in our DFT code (576 atoms): 50 s on one H100.", "a search of a defect's sites and shapes, with the learned potential PET-MAD, 2 runs (576 atoms): 294 to 302 s each on 16 vCPUs (Intel Xeon).", "r²SCAN relaxation of the defect in the dipole's cell, with a search for lower electronic states, in our DFT code, 25 runs (577 atoms): 70 to 159 s each on one H100.", "relaxations with a learned potential, and not DFT, 16 runs (577 atoms): 5 to 32 s each on one shared H100.", "r²SCAN relaxation of the host after the guest has left, in the dipole's cell, with a search for lower electronic states, in our DFT code, 4 runs (576 atoms): 52 to 72 s each on one H100.", "HSE06 single point of the defect in the dipole's cell, with a search for lower electronic states, in our DFT code, 3 runs (577 atoms): 125 to 133 s each on one H100.", "HSE06 single point of the host alone in the dipole's cell, with a search for lower electronic states, in our DFT code (576 atoms): 85 s on one H200.", "r²SCAN relaxation of carriers that the clean core traps, in the dipole's cell, with a search for lower electronic states, in our DFT code, 3 runs (576 atoms): 52 to 392 s each on one H200.", "HSE06 single point of carriers that the clean core traps, in the dipole's cell, with a search for lower electronic states, in our DFT code, 2 runs (576 atoms): 87 to 94 s each on one H200.", "r²SCAN relaxation of carriers that the clean core traps, in the dipole's cell, with a search for lower electronic states, in our DFT code (576 atoms): 57 s on one H100.", "dielectric-dependent r²SCAN hybrid single point of the defect in the dipole's cell, with a search for lower electronic states, in our DFT code (577 atoms): 153 s on one H100.", "dielectric-dependent r²SCAN hybrid single point of the host alone in the dipole's cell, with a search for lower electronic states, in our DFT code (576 atoms): 117 s on one H200.", "r²SCAN relaxation of the host alone in the perfect supercell, with a search for lower electronic states, in our DFT code (576 atoms): 41 s on one H100.", "r²SCAN relaxation of the defect in the perfect supercell, with a search for lower electronic states, in our DFT code, 15 runs (577 atoms): 62 to 213 s each on one H100.", "HSE06 single point of the defect in the perfect supercell, with a search for lower electronic states, in our DFT code, 2 runs (577 atoms): 121 to 126 s each on one H100.", "HSE06 single point of the host alone in the perfect supercell, with a search for lower electronic states, in our DFT code (576 atoms): 87 s on one H200.", "dielectric-dependent r²SCAN hybrid single point of the defect in the perfect supercell, with a search for lower electronic states, in our DFT code (577 atoms): 144 s on one H100.", "dielectric-dependent r²SCAN hybrid single point of the host alone in the perfect supercell, with a search for lower electronic states, in our DFT code (576 atoms): 114 s on one H200."]}